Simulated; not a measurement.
{"defect": "a dangling bond on N, backed by two Si", "passivant": "H", "place": "3.3 Å into the amorphous Si₃N₄ from interface 2, Si(001) under Si₃N₄", "stack": "Si₃N₄ on Si(001)", "series": ["H on the dangling bonds in a stack of Si₃N₄ on Si(001)"], "model": "The clean cell has 253 atoms and is 11.5 × 11.5 Å in the plane. It repeats 19 Å of Si and 10 Å of amorphous Si₃N₄, with no vacuum. In the plane the Si has r²SCAN's lattice constant (a = 5.444 Å). The film is one small network of about 2.9 g/cm³, which stands in for the glass. 12% of its atoms are H, which its band edges and permittivity leave out. The channel's atoms with one, two and three bonds to N number 1, 6 and 2 at interface 1, and 2, 5 and 3 at interface 2. The cell has one twofold N atom and one fourfold N atom. The cell is one of 48 networks that were annealed by switching bonds under a model of springs, with 18 H atoms on chosen sorts of site. The learned potential PET-MAD relaxed the lowest, and r²SCAN chose among eight for a low energy, a clean gap, a small field in the channel and a usual density. The cell was aged until 47 anneals and pushes with PET-MAD proposed nothing that r²SCAN put 0.01 eV lower. r²SCAN then relaxed its atoms and its period. A real interface has many local structures, and this is only one.", "method": "Plane-wave PAW DFT in our DFT code, with waves that fade out about a cutoff of 510 eV and end at 561, the one k-point (¼, ¼, ¼) and 0.01 eV of Gaussian smearing. The meta-GGA r²SCAN and the screened hybrid HSE06 each relaxed all the atoms, at a fixed lattice. The learned potential PET-MAD, which knows no charge, relaxed 11 starts of the bare defect and 14 with the passivant, and proposed their forms. Rough neutral single points, and then the relaxed states' orbitals, suggested which charges could be stable with the Fermi level between about -1.5 and 2.7 eV on HSE06's scale below. No charge past ±4 was tried, nor past ±2 in a cell that differs from the clean one only by an O atom or an added H. r²SCAN relaxed the likeliest forms, and any that were built by rule, with the charge +1, 0 or −1 when bare and 0 with the passivant. In each charge that the passivated one held, it also relaxed any new form among the lowest two that another learned potential found from those forms and 32 or more distortions. HSE06 relaxed the lowest of them, and further starts. Each charge's lowest state was then solved again with a free spin and a search for lower electronic states. A charge counts only if it stays at the defect, and its periodic images are removed by this study's own solution of Komsa and Pasquarello's model for layered dielectrics. The single points are only of the charges that HSE06 holds. So small a cell can't show a shallow level. A layer's band edges are calculated apart, in the same functional on a k-mesh, and lined up by the potential at its inner atoms. They are the bulk material's, and lack a thin layer's confinement, though a monolayer's are those of the lone sheet. A crystal's have r²SCAN's shift from spin–orbit coupling, which nothing else has, and a glass's lie in the tails of its bands. No energy has vibrations or temperature.", "known_errors": "Against 10 measured activation energies of H₂'s reaction with dangling bonds and of the H's loss, with zero-point terms, HSE06 was 0.35 eV off on average (16% of their size). That missed our marks, but beat predicting no change between like cases. The others' mean misses were: HISS 0.36 eV (17%), r²SCAN 0.39 eV (18%). At the Si and Ge of a channel, its barriers counted from H₂ in the gas were on average 0.33 eV too low (21%), and its energies to free an H atom 0.48 eV too high (18%). Some of the measured barriers count from H₂ dissolved in the oxide, which could move that first error by 0.1 eV (6%) either way. Those are all in Si, SiGe, SiC or SiO₂, and no other material's, passivant's or step's energy was checked. r²SCAN's anharmonic X–H stretches were on average 2.6% from 12 measured ones, some of them on free surfaces. That failed our check, as it did no better between like cases than predicting no change. Against 10 measured levels of dangling bonds at Si and SiC under SiO₂, HSE06 was 0.58 eV off on average (28% of the gap). That failed our check, as it did no better between like cases than predicting no change. On Si its +1/0 levels were on average 0.31 eV too low (28%), and its 0/−1 levels 0.13 eV too high (12%). On SiC those of a C adatom over a second-layer C, which may not be the measured centre, were 2.01 eV too high (62%). Against 46 measured levels of main-group defects in bulk crystals, placed in the middle of such stacks' channels, HSE06 gave a value for 43, and was 0.13 eV off on average (7% of the gap). That missed our marks, but beat predicting no change between like cases. Against 24 measured levels of transition metals placed likewise, HSE06 was 0.18 eV off on average (13% of the gap). That passed our check. Against 9 measured levels in insulators, which are less surely assigned, HSE06 gave a value for 7, and was 0.54 eV off on average (8% of the insulator's calculated gap), mostly too low. That missed our marks, but beat predicting no change between like cases. Against 36 measured valence offsets at insulators, HSE06 was 0.73 eV off on average (36% of their size), mostly too low. That missed our marks, but beat predicting no change between like cases. HSE06's isotropic hyperfine couplings were a median of 22% from 9 measured ones. That missed our marks, but beat predicting no change between like cases. This stack's HSE06 barrier for holes from Si into amorphous Si₃N₄, as a mean over its interfaces, is 0.43 eV (23%) under the median of 5 laboratories' measurements. This stack's HSE06 barrier for electrons from the valence edge of Si into amorphous Si₃N₄, as a mean over its interfaces, is 0.20 eV (6%) under one laboratory's measurement. At the nitride's K centre (a dangling bond on Si with three N behind it), HSE06 had the neutral's spin on that Si, as measured, at 6 of 6 sites, and the measured negative U at 2 of 6 sites (with no value at 1). The mean of its two levels was 1.22 eV too low (27% of the gap). This is no independent check. A 4×4 k-mesh moved r²SCAN's formation energies of seven defects by up to 0.03 eV (about 1%) in a stack on Si that is 12 Å wide, and a Si vacancy's by 0.18 eV (about 5%) in one of 11 Å. The search for forms had one round unless the method says two, and it can miss a lower one, above all in a glass. After one round, a harder search put some charge over 0.1 eV lower in r²SCAN in 18 of 70 random defects, by 0.55 eV on average (19% of those formation energies) and up to 1.3. After two, a third round did so in 8 of 50 others, by 0.47 eV on average (23% of those formation energies) and up to 1.0. A state with fewer than two unpaired electrons had our DFT code's light search for lower electronic states, and its standard one lowered none of 180 such states. In 139 defects, VASP's r²SCAN levels on the same structures differed by 0.02 eV on average (0.8% of the first layer's HSE06 gap). In 73 cases drawn at random, a wider search from another seed found a passivated form over 0.1 eV lower in r²SCAN for 21, by up to 3.44 eV (74% of its binding energy). In 69 cases, VASP's r²SCAN binding energy on the same structures differed by 0.03 eV on average (0.5%).", "notes": ["The passivated site is the clean stack's own, which was built round this H.", "In each charge the search preferred forms in which the passivant stays as a cap on that atom. One with other bonds can be lower.", "The lone interstitial: In HSE06's charge +1 it brings the new bonds N139–Si178 and N215–H254. In HSE06's charge −1 it brings the new bond Si176–H254.", "Bare: The defect may have further levels in its own layer's wider gap, since a charge whose orbital lies in the bands of Si can't be kept on it here.", "Bare: A level within about 1 eV of an edge of amorphous Si₃N₄ may be that of a carrier which the glass traps by itself, beside the defect.", "Bare: At a level outside the gap of Si, one of the two charges would in time give its carrier to those bands. It stays at the defect here, since this thin cell's gap is wider or its own atoms hold it.", "With the passivant: No other charge was run, as no form had an orbital at the defect that could take one in that range. This cell can't show a shallow level.", "With the passivant: The defect may have further levels in its own layer's wider gap, since a charge whose orbital lies in the bands of Si can't be kept on it here."], "conventions": "Edges, levels and orbitals count from each functional's own valence edge of Si, where that layer comes nearest to the bare defect, though a lone interstitial inside that layer counts from the edge at its own place. A built-in field makes that edge vary with depth, which moves any energy that changes the charge. A binding energy is what it takes to remove the passivant, and a reaction energy is negative where passivation gives energy off. An energy at an edge or at mid-gap has the Fermi level there in Si, and each defect in its lowest held charge. Atoms keep their numbers in the clean stack, added ones follow those, and z runs across the layers. Each near atom is at its periodic image nearest the defect, so a bond may cross the cell's edge. An IAO charge is an atom's charge in our DFT code's intrinsic atomic orbitals.", "band_edges_eV": {"HSE06": {"Si": {"valence": 0.0, "conduction": 1.13}, "amorphous Si₃N₄": {"valence": -1.51, "conduction": 2.94}}, "HISS": {"Si": {"valence": 0.0, "conduction": 1.41}, "amorphous Si₃N₄": {"valence": -1.79, "conduction": 3.48}}, "TASK": {"Si": {"valence": 0.0, "conduction": 1.0}, "amorphous Si₃N₄": {"valence": -1.41, "conduction": 3.1}}, "r²SCAN": {"Si": {"valence": 0.0, "conduction": 0.76}, "amorphous Si₃N₄": {"valence": -1.16, "conduction": 2.39}}, "G₀W₀ from HSE06, in the bulk crystal, on HSE06's scale, with no like correction to the defect's levels": {"known_error": "G₀W₀'s edges aren't shown to be better than the hybrids'. It has no vertex terms or vibrations, its gap of Si is 1.41 eV, or 26% over the 1.12 measured at room temperature, and a start from r²SCAN made seven crystals' gaps 6 to 15% narrower.", "Si": {"valence": -0.55, "conduction": 0.86}}}, "binding_energy_eV": {"against a free H atom": {"with both in charge 0": {"HSE06": 4.85, "HISS": 4.94}, "at the valence edge": {"HSE06": 4.54, "HISS": 4.84, "r²SCAN": 4.22}, "at mid-gap": {"HSE06": 3.97, "HISS": 4.14, "r²SCAN": 3.84}, "at the conduction edge": {"HSE06": 3.41, "HISS": 3.44, "r²SCAN": 3.46}}, "against interstitial H, as found at one place 4.3 Å into the amorphous Si₃N₄": {"at the valence edge, where HSE06 gives that the charge +1": {"HSE06": 1.78, "r²SCAN": 1.73}, "at mid-gap, where HSE06 gives that the charge +1": {"HSE06": 1.78, "r²SCAN": 1.73}, "at the conduction edge, where HSE06 gives that the charge −1": {"HSE06": 1.62, "r²SCAN": 1.62}}}, "reaction_energy_at_mid-gap_eV": {"exchanging atoms with H₂ molecules": {"HSE06": -1.71, "HISS": -1.88, "r²SCAN": -1.5}}, "effect on the gap of Si": {"bare, it has the charge −1 across the gap, as a fixed charge or an ionised acceptor; with the passivant, it is neutral across the gap": ["HSE06", "HISS", "r²SCAN"]}, "lowest_held_charges_as_the_Fermi_level_rises_through_that_gap": {"bare": {"HSE06": ["−1"], "HISS": ["−1"], "TASK": ["−1"], "r²SCAN": ["−1"]}, "passivated": {"HSE06": ["0"], "HISS": ["0"], "r²SCAN": ["0"]}}, "charge_transition_levels_eV": {"bare": {"+1/0": {"HSE06": -0.72, "HISS": -0.64, "TASK": -1.48}, "0/−1": {"HSE06": -0.31, "HISS": -0.1, "TASK": -0.75}}, "passivated": "No deep level was found."}, "agreement_of_the_functionals": {"spread_of_the_binding_energy_at_mid-gap": "0.30 eV, or 8% of HSE06's binding energy", "all_give_the_reaction_with_the_elements_one_sign": true, "all_give_one_effect_on_the_gap": true}, "bare_at_mid-gap_in_HSE06": [{"charge": "−1", "net_spin_moment_mu_B": 0, "atoms": [{"atom": "N147", "bonds_angstrom": {"Si162": 1.608, "Si165": 1.629}, "bond_angles_degrees": [130.8], "iao_charge": -1.17, "iao_charge_in_the_clean_stack": -1.02}], "largest_move_of_a_host_atom_angstrom": {"within 5 Å": 0.17, "beyond": 0.07}, "localised_orbitals": [{"eV": -0.95, "spin": "both", "filling": 1.0, "share_on_the_near_atoms": 0.43, "largest_shares": {"N147": 0.27, "N145": 0.05}}], "included_correction_for_periodic_images_eV": 0.11}], "passivated_in_HSE06": [{"charge": "0", "net_spin_moment_mu_B": 0, "atoms": [{"atom": "N147", "bonds_angstrom": {"H148": 1.015, "Si162": 1.682, "Si165": 1.729}, "bond_angles_degrees": [104.0, 123.7, 130.6], "iao_charge": -1.02, "iao_charge_in_the_clean_stack": -1.02}, {"atom": "H148", "bonds_angstrom": {"N147": 1.015}, "iao_charge": 0.31, "iao_charge_in_the_clean_stack": 0.31}], "distances_across_the_defect_angstrom": {"N147–H148": 1.01}, "largest_move_of_a_host_atom_angstrom": {"within 5 Å": 0.01, "beyond": 0.0}, "included_correction_for_periodic_images_eV": 0.0, "near_atoms_angstrom": {"N147": [-0.06, 0.45, 0.22], "H148": [0.06, -0.45, -0.22], "Si165": [-1.7, 0.88, -0.16], "Si162": [1.2, 1.39, 0.81], "N204": [-1.95, -0.3, -1.36], "N232": [-0.14, -2.44, -0.56], "N241": [0.83, -1.87, 2.09], "N253": [1.7, 2.44, -0.47], "Si176": [1.13, -2.75, 0.55], "H146": [-0.33, 1.65, 2.51], "N145": [0.4, 2.19, 2.06], "N207": [-2.96, 0.06, 0.85], "N199": [2.62, 0.45, 1.81], "N141": [-0.36, 2.03, -2.58], "N235": [-2.27, 2.47, -0.67], "N236": [2.68, -2.09, 0.42], "Si166": [-0.08, -2.68, -2.26], "N231": [-0.21, -1.21, -3.29], "Si180": [-1.53, -3.18, 0.28]}}], "hydrogen's_vibrations_in_r²SCAN": {"charge": "0", "stretches_with_only_that_bond's_atoms_moving_per_cm": [{"bond": "N147–H148", "length_angstrom": 1.016, "with_H": {"harmonic": 3421, "anharmonic_fundamental": 3223}, "with_D": {"harmonic": 2499, "anharmonic_fundamental": 2394}}], "harmonic_modes_of_its_H_with_all_other_atoms_held_per_cm": [525, 1219, 3312], "their_zero_point_energy_eV": {"H": 0.313, "D": 0.222}}, "run_times": ["r²SCAN relaxation in our DFT code, 29 runs (253 to 254 atoms): 48 to 450 s each on 16 vCPUs (AMD EPYC, AMD EPYC 9755, Intel Xeon).", "search of the defect's forms with the learned potential PET-MAD, 4 runs (252 to 254 atoms): 170 to 314 s each on 16 vCPUs (AMD EPYC, Intel Xeon).", "r²SCAN single point with a search for lower states in our DFT code, 4 runs (253 to 254 atoms): 81 to 457 s each on 16 vCPUs (AMD EPYC, Intel Xeon).", "r²SCAN rough single points on the proposed forms in our DFT code, 8 runs (252 to 254 atoms): 51 to 171 s each on 16 vCPUs (AMD EPYC, Intel Xeon).", "r²SCAN relaxation in our DFT code, 8 runs (252 to 253 atoms): 10 to 25 s each on one H100.", "r²SCAN single point with a search for lower states in our DFT code, 3 runs (252 to 253 atoms): 11 s each on one H100.", "HSE06 relaxation in our DFT code, 6 runs (253 to 254 atoms): 264 to 1,405 s each on 16 vCPUs (AMD EPYC, Intel Xeon).", "HSE06 single point with a search for lower states in our DFT code, 4 runs (253 to 254 atoms): 389 to 1,078 s each on 32 vCPUs (AMD EPYC, Intel Xeon).", "HSE06 relaxation in our DFT code, 5 runs (252 to 253 atoms): 15 to 37 s each on one H100.", "HSE06 single point with a search for lower states in our DFT code, 4 runs (252 to 253 atoms): 28 to 40 s each on one H100.", "HISS single point with a search for lower states in our DFT code, 4 runs (252 to 253 atoms): 44 to 61 s each on one H100.", "HISS single point with a search for lower states in our DFT code (253 atoms): 376 s on 32 vCPUs (AMD EPYC).", "TASK single point with a search for lower states in our DFT code, 3 runs (252 atoms): 10 to 18 s each on one H100.", "TASK single point with a search for lower states in our DFT code (253 atoms): 80 s on 16 vCPUs (AMD EPYC).", "relaxations with a learned potential, and not DFT, 7 runs (253 to 254 atoms): 4 to 14 s each on one shared H100.", "r²SCAN displacements of hydrogen in our DFT code (253 atoms): 514 s on 16 vCPUs (Intel Xeon)."]}